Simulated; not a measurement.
{"formula": "Sc4PdAgZn2", "space_group": "R-3m", "property": "optical response and colour of a metal", "method": {"name": "r²SCAN", "program": "dft", "known_error": "In our tests on 21 metals, its reflectance near 633 nm missed the measured one by 4 percentage points in the median, but by 19 to 28 in copper, TiN and AuAl₂, and in an earlier test by 38 in VN."}, "notes": ["The spectrum is that of independent particles, without local fields or spin–orbit coupling. The free electrons' damping isn't calculated, but taken as 0.1 eV. The transitions between bands are smeared by 0.1 eV, and their lifetimes, which would smooth peaks and dips, are left out.", "A reflectance is a flat surface's at normal incidence, and the colour is that of its mirror reflection in daylight. They and ε are means over polarisations. The film is free-standing and has that mean ε, and the sunlight is AM1.5G. The sphere is far smaller than the wavelength, and a value for a range is a mean over photon energy.", "The lowest plasmon is taken as the first energy at which ε₁ rises through zero with an ε₂ under 2, or under 5 if that zero is sharp. The strongest peak of energy loss can lie far higher. Over 8 eV ε₁ often grazes zero, so the plasmon can be many eV wide, and another zero could have counted. Its energy hasn't been tested against measurement."], "values": {"unscreened_plasma_energy_of_free_electrons_eV": 4.79, "least_unscreened_plasma_energy_over_polarisations_eV": 4.68, "polarisation_of_plasmon_and_onset": "none, as they are those of the mean ε", "lowest_plasmon_eV": 12.69, "interband_onset_eV": null, "reflectance_percent": {"450 nm": 37, "550 nm": 36, "633 nm": 44, "650 nm": 46}, "permittivity_at_633_nm": {"ε1": -1.6, "ε2": 8.5}, "interband_ε2": {"0.5 eV": 52, "0.75 eV": 16, "1 eV": 8.0, "1.25 eV": 8.3, "1.5 eV": 9.9, "2 eV": 8.1, "3 eV": 9.0, "5 eV": 9.1}, "plasmonic_quality_−ε1/ε2_at_633_nm": 0.18, "colour_CIELAB": {"L*": 68, "a*": 6, "b*": 1, "C*": 6}, "sunlight_absorbed_by_an_opaque_piece_percent": 44, "daylight_through_a_10_nm_film_percent": 46, "width_of_hyperbolic_range_eV": 0.0, "absorption_of_a_small_sphere_in_water_um2_per_um3": {"400 to 700 nm": 23, "700 to 1350 nm": 11}, "mean_interband_ε2_from_800_to_2500_nm": 14}, "structure": {"cell": {"a": 4.735, "c": 23.153}, "sites": [["Sc", "6c", 0, 0, 0.1219], ["Sc", "6c", 0, 0, 0.3724], ["Pd", "3a", 0, 0, 0], ["Ag", "3b", 0, 0, 0.5], ["Zn", "6c", 0, 0, 0.2478]], "relaxed_in": "r²SCAN", "starting_structure": "a calculated one from the Alexandria database"}, "ground_state": {"method": "r²SCAN", "program": "dft", "energy_above_hull_meV_per_atom": 14, "magnetic_order": "none"}, "notes_on_the_results": {"notes": ["The free electrons' plasma energy is 4.79 eV (4.9 across c and 4.7 along c). The mean ε₁ first rises through zero at 2.12 eV, but with an ε₂ of 8.1 that is too damped to count as a plasmon. The lowest zero that is sharp, or has little loss, is the plasmon at 12.69 eV.", "Up to 8 eV, the mean ε₂ of the transitions between bands has local peaks of 10 at 1.6 eV, 9.7 at 4.0 eV and 9.7 at 5.3 eV. It is already over 1 at 0.3 eV, the lowest energy that is looked at, so no onset is given. A clear window, in which it stays under 1 just above the plasmon, is looked for only where the plasmon lies under 5 eV.", "Between 0.5 and 5 eV, a small sphere of it in water absorbs with its most prominent peak at 4.48 eV, where its cross-section for each volume is 47 μm² per μm³ and ε is 0.80 + 7.3i for the polarisation that absorbs most. The sphere's plasmon needs ε₁ near −3.5 and a small ε₂."]}, "run_times": {"this_property": ["r²SCAN single point with independent-particle optics (8 atoms, 500 k-points, 123 bands, k·p interpolation between the k-points): 84 s on 4 vCPUs (AMD EPYC)."]}}